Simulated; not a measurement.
{"formula": "KTl3U2S6", "space_group": "C2/m", "property": "electric field gradients and quadrupole couplings", "method": {"name": "r²SCAN+rVV10", "program": "dft", "known_error": "In our tests on 74 crystals, none a known magnet or with a U, 83 quadrupole couplings lay typically 10% from the measured ones, but small ones can be far off, and in four salts with nearly degenerate d orbitals Fe's Mössbauer splittings were mostly 1.6 to 3 times too large."}, "notes": ["The gradients are for atoms at rest. Vzz is the tensor's principal value of largest size. A coupling is the size of eQVzz/h, for the isotope's tabulated quadrupole moment Q (Stone, IAEA, INDC(NDS)-0833, 2021). A site's number counts its element's sites in the structure's order.", "Spin–orbit coupling is left out, which can move the gradients at and beside Tl and U. In our tests it moved some heavy elements' by next to nothing, and Bi's in Bi₂Se₃ by over half.", "We haven't compared a gradient at Tl1 and Tl2 with measurement, so the known error doesn't cover it.", "The gradients are those of the magnetic state, whose order, uneven filling of the orbitals or slight distortion can give a site a gradient or an asymmetry that the structure's symmetry forbids. Where it makes a site's atoms differ, the largest is given. An NQR line leaves out the hyperfine field of that order, which would split it.", "The remaining notes are on the crystal's structure and ground state.", "A partly filled 5f shell has several states in r²SCAN, and a calculation can end in one that is up to 0.1 eV per atom above the lowest, with another gap and another ranking of the magnetic orders.", "The ground state's moments on uranium are the spins alone, without the orbital moments that spin–orbit coupling brings. The real moments on uranium, and their order, may be quite different, or they may vanish.", "r²SCAN puts the filled 5f levels of uranium too high and the empty ones too low, so the real gap may be much wider than r²SCAN's.", "With spin–orbit coupling a gap in r²SCAN+rVV10 is usually too narrow, so it needn't be nearer the real one than the gap without.", "r²SCAN+rVV10 can choose the wrong magnetic order, or give one to a crystal that really has none."], "caution": "Some of these results are doubtful; see the notes after them.", "values": {"sites": {"K": {"Vzz_1e21_V_per_m2": 2.7, "asymmetry": 0.56, "Vzz_axis": "at 80° to its shortest bond (to S)", "isotope": "39K", "quadrupole_coupling_size_MHz": 3.93, "highest_NQR_line_MHz": 2.07}, "Tl1": {"Vzz_1e21_V_per_m2": 18.1, "asymmetry": 0.35}, "Tl2": {"Vzz_1e21_V_per_m2": -9.98, "asymmetry": 0.62}, "U": {"Vzz_1e21_V_per_m2": null}, "S1": {"Vzz_1e21_V_per_m2": -1.25, "asymmetry": 0.23, "isotope": "33S", "quadrupole_coupling_size_MHz": 2.11, "highest_NQR_line_MHz": 1.06}, "S2": {"Vzz_1e21_V_per_m2": 1.18, "asymmetry": 0.82, "isotope": "33S", "quadrupole_coupling_size_MHz": 1.98, "highest_NQR_line_MHz": 1.1}, "S3": {"Vzz_1e21_V_per_m2": -2.17, "asymmetry": 0.83, "isotope": "33S", "quadrupole_coupling_size_MHz": 3.65, "highest_NQR_line_MHz": 2.02}}}, "structure": {"cell": {"a": 18.968, "b": 4.144, "c": 8.751, "beta": 105.03}, "sites": [["K", "2a", 0, 0, 0], ["Tl", "2c", 0, 0, 0.5], ["Tl", "4i", 0.3444, 0, 0.1717], ["U", "4i", 0.3282, 0, 0.6711], ["S", "4i", 0.1798, 0, 0.1283], ["S", "4i", 0.1786, 0, 0.5515], ["S", "4i", 0.466, 0, 0.7333]], "relaxed_in": "r²SCAN+rVV10", "starting_structure": "a calculated one from the Alexandria database"}, "ground_state": {"method": "r²SCAN+rVV10", "program": "dft", "energy_above_hull_meV_per_atom": 40, "magnetic_order": "antiferromagnetic", "kind_of_order_is_decided_in_this_method": false}, "notes_on_the_results": {"notes": ["In 10²¹ V/m², Vzz comes out as +7.31 (asymmetry 0.38) at U. That isn't given as a value, since the f shell may be partly filled, and this calculation can't be relied on for which of its orbitals are filled.", "Where the asymmetry is near 1, Vzz's sign and axis say little.", "The remaining notes are on the crystal's structure and ground state.", "The magnetic order is undecided, since the lowest states are too close to rank with confidence.", "In rougher runs, whose k-points may differ, another magnetic order lies only 1.9 meV per U above the one that is given, and has a gap in r²SCAN+rVV10 that is about 0.3 eV wider."]}, "run_times": {"this_property": ["r²SCAN+rVV10 single point with electric field gradients (24 atoms, 72 k-points, spin-polarised): 3.7 min on 16 vCPUs (AMD EPYC)."]}}